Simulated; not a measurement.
{"formula": "PtSb", "space_group": "P6_3/mmc", "property": "phonon spectrum", "method": {"name": "harmonic phonons by finite displacements in r²SCAN", "program": "The DFT code for the forces and phonopy 4.13 for the interpolation, with our own scripts for the force constants and sums", "known_error": "In our tests on crystals that r²SCAN makes metals without moments, the entropy at 298 K was typically 2% from the measured one and at worst 13% too low (13 crystals), the highest optical frequency at Γ, without any longitudinal shift, typically 4% and at worst 14% (14), and the zone's boundary wasn't tested."}, "notes": ["The force constants are from frozen waves at 8 distinct wavevectors, on a superlattice that is at least 11 Å across.", "The electrons are smeared by 0.15 eV, which weakens any anomaly that comes from the Fermi surface.", "The sums over the modes are given whether or not the crystal survives to each temperature, and leave out anharmonicity, thermal expansion and the electrons' part.", "The k-points can move a metal's low modes far: in our tests a denser mesh raised one by half in one metal, and made a large imaginary one real in another.", "An instability that the Fermi surface causes between the calculated wavevectors could be missed, as could a weak one to a uniform strain.", "The Debye temperature is that of a Debye spectrum with the same mean frequency, and can lie far from the usual one, which rests on the sound waves.", "The dispersion's lines are in the reciprocal axes of the conventional cell, and run from Γ up to the wave that doubles the primitive cell. A point with * is interpolated, which is least sure for the lowest branches, and can make a real mode imaginary.", "The values leave out spin–orbit coupling."], "values": {"has_imaginary_modes": false, "highest_frequency_cm-1": 194, "optical_frequencies_at_gamma_cm-1": [49, 49, 103, 131, 131, 136, 143, 143, 179], "frequencies_at_zone_boundary_cm-1": {"A": [33, 33, 33, 33, 113, 113, 127, 127, 139, 139, 139, 139], "L": [50, 50, 65, 65, 101, 101, 117, 117, 140, 140, 170, 170], "M": [57, 59, 68, 73, 92, 97, 122, 122, 126, 147, 168, 193]}, "dispersion_cm-1": {"(ζ, 0, 0)": {"ζ = 0": [0, 0, 0, 49, 49, 103, 131, 131, 136, 143, 143, 179], "ζ = 1/8*": [14, 16, 41, 48, 50, 104, 130, 131, 136, 142, 146, 180], "ζ = 1/4": [29, 36, 55, 56, 73, 104, 126, 132, 132, 141, 154, 185], "ζ = 3/8*": [48, 51, 64, 67, 88, 101, 123, 125, 128, 145, 164, 190], "ζ = 1/2": [57, 59, 68, 73, 92, 97, 122, 122, 126, 147, 168, 193]}, "(ζ, ζ, 0)": {"ζ = 0": [0, 0, 0, 49, 49, 103, 131, 131, 136, 143, 143, 179], "ζ = 1/6*": [28, 43, 57, 60, 79, 105, 120, 129, 136, 144, 156, 187], "ζ = 1/4": [40, 64, 65, 66, 86, 106, 108, 118, 142, 148, 167, 192], "ζ = 1/3*": [55, 55, 64, 77, 77, 99, 111, 111, 148, 148, 172, 194], "ζ = 1/2": [57, 59, 68, 73, 92, 97, 122, 122, 126, 147, 168, 193]}, "(0, 0, ζ)": {"ζ = 0": [0, 0, 0, 49, 49, 103, 131, 131, 136, 143, 143, 179], "ζ = 1/8*": [10, 10, 31, 47, 47, 105, 132, 132, 135, 143, 143, 175], "ζ = 1/4*": [19, 19, 43, 43, 61, 109, 132, 134, 134, 142, 142, 163], "ζ = 3/8*": [26, 26, 38, 38, 89, 116, 125, 136, 136, 141, 141, 145], "ζ = 1/2": [33, 33, 33, 33, 113, 113, 127, 127, 139, 139, 139, 139]}}, "density_of_states": {"bin_width_cm-1": 10, "percent_of_modes": [0, 0, 1, 3, 7, 11, 7, 4, 5, 3, 8, 8, 6, 8, 12, 3, 6, 3, 3, 1]}, "mean_frequency_cm-1": 106, "mean_frequency_by_element_cm-1": {"Pt": 88, "Sb": 124}, "debye_temperature_of_the_mean_frequency_K": 203, "widest_gap_cm-1": 0, "zero_point_energy_meV_per_atom": 19.6, "vibrational_free_energy_meV_per_atom": {"50 K": 18, "100 K": 11, "200 K": -18, "298 K": -59, "600 K": -229, "1000 K": -514}, "vibrational_entropy_J_per_K_mol_atoms": {"50 K": 8.0, "100 K": 19.7, "200 K": 35.1, "298 K": 44.7, "600 K": 61.9, "1000 K": 74.6}, "isochoric_heat_capacity_J_per_K_mol_atoms": {"50 K": 12.8, "100 K": 20.3, "200 K": 23.6, "298 K": 24.3, "600 K": 24.8, "1000 K": 24.9}, "isochoric_specific_heat_at_298_K_J_per_g_K": 0.154, "mean_on_site_force_constant_N_per_m": {"Pt": 111, "Sb": 118}, "rms_displacement_along_one_axis_at_298_K_Å": {"Pt": 0.102, "Sb": 0.089}, "rms_displacement_along_one_axis_at_0_K_Å": {"Pt": 0.036, "Sb": 0.036}, "rms_displacement_by_axis_at_298_K_Å": {"Pt": {"c": 0.079, "perpendicular to c": 0.112}, "Sb": {"c": 0.097, "perpendicular to c": 0.085}}}, "structure": {"cell": {"a": 4.179, "c": 5.528}, "sites": [["Pt", "2a", 0, 0, 0], ["Sb", "2c", "1/3", "2/3", 0.25]], "relaxed_in": "r²SCAN", "starting_structure": "a measured one from the Crystallography Open Database"}, "ground_state": {"method": "r²SCAN", "program": "dft", "energy_above_hull_meV_per_atom": 12, "magnetic_order": "none"}, "notes_on_the_results": {"notes": ["The zone's boundary is listed only where a wave doubles the cell. The softest mode there has 80% of its kinetic energy on Pt and 20% on Sb, and moves the atoms mostly perpendicular to c. Pt moves furthest.", "The spectrum has no gap wider than 6 cm⁻¹."]}, "run_times": {"this_property": ["r²SCAN single point (4 atoms, 2,304 k-points): 18 s on 4 vCPUs (AMD EPYC).", "r²SCAN single point, 18 runs: from 17 s (4 atoms, 2,304 k-points) to 2.1 min (16 atoms, 576 k-points) on 16 vCPUs (AMD EPYC), summing to 20 min.", "phonopy, phonon spectrum and thermal properties from given force constants (4 atoms): 2 s on 4 vCPUs (AMD EPYC).", "phonopy, phonon density of states from given force constants (4 atoms): 2 s on 4 vCPUs (AMD EPYC).", "phonopy, phonon dispersion from given force constants (4 atoms): 1 s on 4 vCPUs (AMD EPYC).", "Together these used 5.4 vCPU-hours."]}}